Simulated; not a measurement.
{"title": "Ti dissolved in W₂C", "series": ["Guests in W₂C, between the sites", "Guests in W₂C, on the W site", "Ti in conducting carbides, between the sites", "Ti in conducting carbides, on a metal's site"], "method": "Plane-wave PAW DFT in our DFT code, in a neutral periodic cell of the ideal crystal, of fixed size, at 0 K, with no zero-point energy or spin–orbit coupling. The learned potential PET-OMat-S 1.0 proposed starting structures, and gives none of the values. r²SCAN relaxed them with quicker settings: a 2×2×2 k-mesh, a smearing of 0.2 eV, coarser grids, larger cores for a host's late metals, and plane waves that fade out around 390 eV. r²SCAN's energies are single points at those structures, on a 6×6×6 mesh (interpolated from a coarser one) with that cutoff at 390 eV and a search for lower electronic and magnetic states, and are extrapolated from a smearing of 0.1 eV to none. PBEsol, RPBE and optB86b-vdW gave single points on the coarse mesh, with spin only where r²SCAN has moments and with those structures stretched to each one's own lattice, and take r²SCAN's correction for the mesh.", "definitions": "A solution energy is that of putting one guest atom in the crystal, and is positive where that costs energy. The guest comes from hexagonal close-packed Ti. A removed host atom goes to a reservoir at either of two limits. Each is where the host meets that pure element (body-centred cubic W; diamond) or, if that comes first, where the other element's vacancies cost nothing. Each method has its own limits, which are named as in r²SCAN. These are outer bounds, which ignore antisites, the host's other compounds and any that the guest would form. A relaxation volume is by how much the defect would swell the crystal at a fixed shape (which the bulk modulus also assumes), from the cell's pressure. The strain energy is roughly what that swelling would take off the solution energy, and hasn't been taken off. A route's highest saddle includes the making of any vacancy, and so is its activation energy in equilibrium, along its easiest direction. Routes and sites that aren't listed aren't compared, and may be lower.", "known_errors": "These solution energies haven't been checked against measurements. Interstitials' barriers in compounds haven't been checked against measurements. In compounds, activation energies were on average 51% off the measured ones, and 9 of 10 were too high. That misses our mark for the values. In tests, a final mesh 1.6 times as dense moved 9 solution energies by 0.03 eV on average (0.9% of their size, and 0.06 eV at most). Cells of twice the size moved 15 solution energies by 0.05 eV on average (1.4% of their size, and 0.19 eV at most). VASP in our DFT code's place moved 9 solution energies by 0.01 eV on average (0.3% of their size, and 0.03 eV at most).", "host": {"name": "W₂C", "structure": "ε-Fe₂N type, a hexagonal metal with half its octahedral holes filled", "space_group": "P-31m (162)", "r²SCAN lattice constants, Å": [5.226, 5.226, 4.745], "r²SCAN bulk modulus, GPa": 352, "supercell": "108 sites, at least 11.48 Å from their images", "formation energy, eV per atom": {"r²SCAN": -0.03, "PBEsol": -0.08, "RPBE": -0.05, "optB86b-vdW": -0.07}, "r²SCAN mean Bader charges, e": {"W": 0.89, "C": -1.78}, "r²SCAN chemical potentials, in eV from the pure elements'": {"W-rich": {"W": 0.0, "C": -0.08}, "C-rich": {"W": -0.04, "C": 0.0}}}, "sites": {"on the W site": {"solution energy, eV": {"against pure W": {"r²SCAN": -2.04, "PBEsol": -1.84, "RPBE": -1.81, "optB86b-vdW": -1.87}, "W-rich": {"r²SCAN": -2.04, "PBEsol": -1.86, "RPBE": -1.84, "optB86b-vdW": -1.89}, "C-rich": {"r²SCAN": -2.09, "PBEsol": -1.97, "RPBE": -1.89, "optB86b-vdW": -1.97}}, "agreement": "r²SCAN, PBEsol, RPBE and optB86b-vdW put its value against pure W from -2.04 to -1.81 eV, a spread of 11% of r²SCAN's value.", "in r²SCAN": {"guest's nearest atoms' distances, Å": {"C": [2.11, 2.11, 2.11]}, "guest's Bader charge, e": 1.5, "guest's Bader volume, Å³": 9.0, "guest's moment, μB": 0.0, "relaxation volume, Å³": -0.2, "those distances in the perfect crystal, Å": {"C": [2.1, 2.12, 2.12]}, "guest's distance from the site, Å": 0.04, "largest move of a host atom, Å": 0.03, "strain energy of the fixed cell, eV": 0.0, "atoms around the guest (x y z from it, Å)": "C -0.89 -1.53 1.14; C 1.73 -0.03 -1.21; C -0.89 1.48 -1.21; W 0.84 -1.53 2.32; W -1.75 -0.04 2.32; W 0.87 1.50 2.34; W 0.85 1.48 -2.41; W 2.61 1.48 -0.02; W -0.02 3.00 -0.02; W 0.88 -1.52 -2.44; W -1.76 0.00 -2.44; W 2.61 -1.53 -0.03; W -2.64 1.50 -0.03; W -0.01 -3.06 -0.01; W -2.65 -1.54 0.00"}}, "added, as an interstitial": {"solution energy, eV": {"r²SCAN": 4.12, "PBEsol": 4.1, "RPBE": 4.26, "optB86b-vdW": 3.91}, "agreement": "r²SCAN, PBEsol, RPBE and optB86b-vdW put it from 3.91 to 4.26 eV, a spread of 8% of r²SCAN's value.", "in r²SCAN": {"form": "The guest lies off the sites, 1.58 Å from the nearest. Empty or shared site: W (1.6 Å from the guest). An atom of W (2.3 Å from the guest) lies off the sites, 2.24 Å from an atom of C.", "guest's nearest atoms' distances, Å": {"C": [2.22, 2.28, 2.29, 2.29], "W": [2.34, 2.43, 2.43, 2.67, 2.67, 2.75]}, "guest's Bader charge, e": 1.18, "guest's Bader volume, Å³": 8.3, "guest's moment, μB": 0.0, "relaxation volume, Å³": 13.8, "atoms around the guest (x y z from it, Å)": "C 0.29 0.50 -2.14; C 0.30 0.53 2.20; C -2.14 -0.82 0.02; C 0.36 -2.26 0.02; W -0.81 -1.40 -1.68; W 1.58 -1.12 1.48; W -1.76 0.81 1.48; W -0.59 2.28 -1.27; W 2.27 0.63 -1.27; W 1.23 2.13 1.22; W -1.39 -2.41 1.15; C 3.03 -0.91 -0.01; C -2.30 2.17 -0.01; W -3.09 0.60 -1.17; W 2.07 -2.37 -1.17", "strain energy of the fixed cell, eV": 0.15}}}, "compared": {"W-rich": {"lowest of these sites": {"r²SCAN": "W site", "PBEsol": "W site", "RPBE": "W site", "optB86b-vdW": "W site"}, "each route's highest saddle over the guest on its lowest site, eV": {"as an interstitial": {"r²SCAN": 7.51, "PBEsol": 7.41, "RPBE": 7.37, "optB86b-vdW": 7.16}, "by W vacancies": {"r²SCAN": 4.44, "PBEsol": 4.92, "RPBE": 4.37, "optB86b-vdW": 4.64}}, "lowest of these routes": {"r²SCAN": "by W vacancies", "PBEsol": "by W vacancies", "RPBE": "by W vacancies", "optB86b-vdW": "by W vacancies"}}, "C-rich": {"lowest of these sites": {"r²SCAN": "W site", "PBEsol": "W site", "RPBE": "W site", "optB86b-vdW": "W site"}, "each route's highest saddle over the guest on its lowest site, eV": {"as an interstitial": {"r²SCAN": 7.55, "PBEsol": 7.52, "RPBE": 7.42, "optB86b-vdW": 7.24}, "by W vacancies": {"r²SCAN": 4.4, "PBEsol": 4.82, "RPBE": 4.32, "optB86b-vdW": 4.57}}, "lowest of these routes": {"r²SCAN": "by W vacancies", "PBEsol": "by W vacancies", "RPBE": "by W vacancies", "optB86b-vdW": "by W vacancies"}}}, "run_times": ["r²SCAN relaxation of the perfect supercell, in our DFT code (108 atoms): 67 s on 16 vCPUs (AMD EPYC).", "r²SCAN single points at the full cutoff, on the fine mesh with a search for lower electronic states, and on the coarse mesh, in our DFT code, 6 runs (108 to 109 atoms): 229 to 591 s each on 32 vCPUs (AMD EPYC, Intel Xeon).", "single points in PBEsol, RPBE, optB86b-vdW, in our DFT code, 3 runs (108 to 109 atoms): 106 to 2,009 s each on 8 vCPUs (AMD EPYC, Intel Xeon).", "relaxations of a reference crystal or molecule in each functional, in our DFT code, 8 runs (1 to 9 atoms): 4 to 70 s each on 8 vCPUs (AMD EPYC).", "a search for single sites' forms with the learned potential PET-OMat-S 1.0, which only proposes structures (108 atoms): 63 s on 4 vCPUs (AMD EPYC).", "r²SCAN relaxations of one site, in our DFT code (108 atoms): 149 s on 8 vCPUs (AMD EPYC).", "a search for forms and paths with the learned potential PET-OMat-S 1.0, which only proposes structures, 2 runs (109 atoms): 1,231 to 1,250 s each on 8 vCPUs (AMD EPYC, Intel Xeon).", "a stretch of the search for the lowest path, which is many r²SCAN relaxations and elastic bands, in our DFT code, 6 runs (109 atoms): 1,528 to 3,421 s each on 16 vCPUs (AMD EPYC, Intel Xeon).", "single points in HSE06, in our DFT code (109 atoms): 40 s on one H100."]}